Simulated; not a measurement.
{"formula": "Ti9SnO20", "space_group": "C2/m", "property": "orbital make-up of the electronic states", "method": {"name": "r²SCAN, with Löwdin's projections of the states", "program": "our DFT code", "known_error": "In our tests on 61 crystals, our DFT code and VASP agreed within 0.05 eV on a centre and 1 point on a share nine times in ten, but another choice of orbitals often changes a share by 10 to 60% of itself, and typically moves a centre by 0.1 eV, or by 0.3 for an early metal's d and 0.7 for a metal's p."}, "notes": ["Our DFT code projects the states on free atoms' orbitals, made orthogonal by Löwdin's method, and our own script averages over energy, so counts and shares are approximate.", "A shell's centre is the mean energy of the middle 80% of its filled states, over all its element's atoms, and its marks are the means around their 10% and 90% points. Its count includes its share of the bonds, so a formally empty shell has one too.", "What a shell has below the lowest energy that is counted, as in the 2s bands of N, O and F, is left out, so its count can be short.", "Energies are from the valence-band top, and states are counted down to −12 eV, or −17 for Sn 5s. A shell may have gaps between its marks, so its centre is a mean and needn't be a level. Weight in a distant band can pull a mark far out, and the centre too.", "The shares of the highest filled and the lowest empty state are means over any states that are degenerate with them. Those within 0.3 eV can differ, since a flatter band nearby can outweigh that state.", "The rest of the states lies in shells that aren't named, such as most elements' outer s, or in no orbital, as between the atoms. Most metals' empty p shells aren't projected on, so their neighbours' counts and shares take in part of that weight.", "These states are calculated without spin–orbit coupling, which would split Sn 5p.", "The remaining notes are on the crystal's structure and ground state.", "The gap in r²SCAN is typically 20 to 30% too narrow, by our tests."], "values": {"filled_shells": {"Ti 3d": {"electrons_per_atom": 1.9, "centre_eV": -3.67, "lower_mark_eV": -5.1, "upper_mark_eV": -1.7}, "Sn 5s": {"electrons_per_atom": 0.6, "centre_eV": -6.89, "lower_mark_eV": -7.1, "upper_mark_eV": -4.5}, "Sn 5p": {"electrons_per_atom": 0.8, "centre_eV": -4.5, "lower_mark_eV": -5.5, "upper_mark_eV": -2.4}, "O 2p": {"electrons_per_atom": 4.9, "centre_eV": -2.81, "lower_mark_eV": -4.9, "upper_mark_eV": -1.0}}, "shares_within_0.3_eV_of_the_valence_band_top_percent": {"O 2p": 98, "Ti 3d": 1, "the rest": 1}, "shares_within_0.3_eV_of_the_conduction_band_bottom_percent": {"Ti 3d": 92, "O 2p": 5, "Sn 5s": 1, "the rest": 2}, "shares_of_the_highest_filled_state_percent": {"O 2p": 98, "Ti 3d": 2}, "shares_of_the_lowest_empty_state_percent": {"Ti 3d": 91, "O 2p": 3, "Sn 5s": 2, "the rest": 4}}, "structure": {"cell": {"a": 13.591, "b": 6.521, "c": 7.188, "beta": 94.26}, "sites": [["Ti", "2a", 0, 0, 0], ["Ti", "4i", 0.2007, 0, 0.189], ["Ti", "4i", 0.2067, 0, 0.6928], ["Ti", "4i", 0.4005, 0, 0.4037], ["Ti", "4i", 0.3999, 0, 0.906], ["Sn", "2c", 0, 0, 0.5], ["O", "4g", 0, 0.3058, 0], ["O", "4i", 0.0625, 0, 0.2503], ["O", "4i", 0.139, 0, 0.9441], ["O", "4i", 0.2603, 0, 0.4545], ["O", "4i", 0.3383, 0, 0.1401], ["O", "4i", 0.4611, 0, 0.6543], ["O", "8j", 0.1054, 0.201, 0.6063], ["O", "8j", 0.1989, 0.3051, 0.1995]], "relaxed_in": "r²SCAN", "starting_structure": "a calculated one from the Materials Project"}, "ground_state": {"method": "r²SCAN", "program": "our DFT code", "energy_above_hull_meV_per_atom": 23, "magnetic_order": "none"}, "run_times": {"this_property": ["Our DFT code, r²SCAN single point with density of states (30 atoms, 100 k-points, 800-point k-mesh for the density of states): 67 s on 16 vCPUs (AMD EPYC)."]}}